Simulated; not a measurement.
{"formula": "Nb2CoRh", "space_group": "P4/mmm", "property": "altermagnetism and spin splitting", "method": {"name": "r²SCAN", "program": "dft", "known_error": "Its classing of a given order agreed with a second analysis for all 137 antiferromagnets in our tests, so it is as sure as the calculated order and structure."}, "notes": ["In the calculated order, spins are opposed in all of the Co–Co pairs at 3.71 Å and in none at 4.03 Å. The real crystal's pattern can be another.", "The remaining notes are on the crystal's structure and ground state.", "r²SCAN puts the magnetic metals Cr, Fe and Co too low in energy beside many of their compounds, so one that has been made can seem unstable, most of all where that element is among its competing phases.", "r²SCAN can give a metal moments that are too large, or that the real one lacks, and can choose the wrong order."], "values": {"is_altermagnet": false, "largest_spin_moment_within_a_sphere_μB": 1.44}, "structure": {"cell": {"a": 4.026, "c": 3.713}, "sites": [["Nb", "2e", 0, 0.5, 0.5], ["Co", "1a", 0, 0, 0], ["Rh", "1c", 0.5, 0.5, 0]], "relaxed_in": "r²SCAN", "starting_structure": "a calculated one from the Alexandria database"}, "ground_state": {"method": "r²SCAN", "program": "dft", "energy_above_hull_meV_per_atom": 70, "magnetic_order": "antiferromagnetic"}, "notes_on_the_results": {"notes": ["It isn't an altermagnet, since a translation takes one spin's atoms to the other's, which makes the two spins' bands the same at every k-point. None of the orders that were searched is one."]}}